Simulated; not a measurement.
{"formula": "Tl2MnAs2S5", "space_group": "Cmce", "property": "electric field gradients and quadrupole couplings", "method": {"name": "r²SCAN", "program": "dft", "known_error": "In our tests on 74 crystals, none a known magnet or with a U, 83 quadrupole couplings lay typically 10% from the measured ones, but small ones can be far off, and in four salts with nearly degenerate d orbitals Fe's Mössbauer splittings were mostly 1.6 to 3 times too large."}, "notes": ["The gradients are for atoms at rest. Vzz is the tensor's principal value of largest size. A coupling is the size of eQVzz/h, for the isotope's tabulated quadrupole moment Q (Stone, IAEA, INDC(NDS)-0833, 2021). A site's number counts its element's sites in the structure's order.", "Spin–orbit coupling is left out, which can move the gradients at and beside Tl. In our tests it moved some heavy elements' by next to nothing, and Bi's in Bi₂Se₃ by over half.", "We haven't compared a gradient at Tl1 and Tl2 with measurement, so the known error doesn't cover it.", "The gradients are those of the magnetic state, whose order, uneven filling of the orbitals or slight distortion can give a site a gradient or an asymmetry that the structure's symmetry forbids. Where it makes a site's atoms differ, the largest is given. An NQR line leaves out the hyperfine field of that order, which would split it.", "The remaining notes are on the crystal's structure and ground state.", "r²SCAN can choose the wrong magnetic order, or give one to a crystal that really has none."], "caution": "Some of these results are doubtful; see the notes after them.", "values": {"sites": {"Tl1": {"Vzz_1e21_V_per_m2": -10.0, "asymmetry": 0.81}, "Tl2": {"Vzz_1e21_V_per_m2": 12.3, "asymmetry": 0.42}, "Mn": {"Vzz_1e21_V_per_m2": -2.12, "asymmetry": 0.71, "isotope": "55Mn", "quadrupole_coupling_size_MHz": 16.9, "highest_NQR_line_MHz": 4.69}, "As": {"Vzz_1e21_V_per_m2": -19.2, "asymmetry": 0.26, "Vzz_axis": "at 51° to its shortest bond (to S)", "isotope": "75As", "quadrupole_coupling_size_MHz": 144, "highest_NQR_line_MHz": 72.9}, "S1": {"Vzz_1e21_V_per_m2": -17.8, "asymmetry": 0.51, "isotope": "33S", "quadrupole_coupling_size_MHz": 29.8, "highest_NQR_line_MHz": 15.5}, "S2": {"Vzz_1e21_V_per_m2": 14.1, "asymmetry": 0.14, "isotope": "33S", "quadrupole_coupling_size_MHz": 23.6, "highest_NQR_line_MHz": 11.8}, "S3": {"Vzz_1e21_V_per_m2": 16.2, "asymmetry": 0.1, "isotope": "33S", "quadrupole_coupling_size_MHz": 27.2, "highest_NQR_line_MHz": 13.6}}}, "structure": {"cell": {"a": 15.489, "b": 7.672, "c": 16.892}, "sites": [["Tl", "8d", 0.1474, 0, 0], ["Tl", "8f", 0, 0.0931, 0.1785], ["Mn", "8e", 0.25, 0.1503, 0.25], ["As", "16g", 0.1158, 0.0288, 0.6071], ["S", "8f", 0, 0.1598, 0.3807], ["S", "16g", 0.1354, 0.1039, 0.7355], ["S", "16g", 0.2195, 0.171, 0.3984]], "relaxed_in": "r²SCAN", "starting_structure": "a measured one from the Crystallography Open Database"}, "ground_state": {"method": "r²SCAN", "program": "dft", "energy_above_hull_meV_per_atom": 6, "magnetic_order": "antiferromagnetic"}, "notes_on_the_results": {"notes": ["By Löwdin's projections, As's p orbital along the axis of Vzz holds 1.14 electrons, and the two across it 0.82 each on average. These counts move charge from anions to cations, so they compare only between sites with like neighbours, and to about 0.03 electron. In our tests such counts followed large changes of a gradient, but not always those of about 10%.", "Where the asymmetry is near 1, Vzz's sign and axis say little.", "The remaining notes are on the crystal's structure and ground state.", "Without a U, the gap in r²SCAN of a compound with moments on an open d shell can be several times too narrow."]}, "run_times": {"this_property": ["r²SCAN single point with electric field gradients (40 atoms, 48 k-points, spin-polarised): 2.4 min on 16 vCPUs (AMD EPYC).", "r²SCAN single point (40 atoms, 48 k-points, spin-polarised): 3.2 min on 16 vCPUs (AMD EPYC).", "Together these used 90 vCPU-minutes."]}}